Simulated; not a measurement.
{"formula": "Rb2PdBr5", "space_group": "P4/mmm", "property": "band gap", "method": {"name": "HSE06, without phonons or spin–orbit coupling", "program": "dft", "known_error": "We have no test on such magnets, and in our tests on 44 magnetic insulators of 3d metals HSE06 missed the measured gap by 0.7 eV on average."}, "notes": ["Whether the gap is direct is judged in the zone of the magnetic cell, which is twice as large as the crystal's primitive cell and folds its bands.", "The remaining notes are on the crystal's structure and ground state.", "Without a U, r²SCAN+rVV10 can turn an insulating oxide or halide with moments into a metal.", "r²SCAN+rVV10 can give a metal moments that are too large, or that the real one lacks, and can choose the wrong order."], "caution": "The crystal's structure or ground state is in some doubt; see the notes after the results.", "structure": {"cell": {"a": 7.225, "c": 5.211}, "sites": [["Rb", "2e", 0, 0.5, 0.5], ["Pd", "1a", 0, 0, 0], ["Br", "1b", 0, 0, 0.5], ["Br", "4j", 0.2437, 0.2437, 0]], "relaxed_in": "r²SCAN+rVV10", "starting_structure": "a calculated one, made by putting other elements into a structure from the Materials Project or the Crystallography Open Database and relaxing it with the learned potential PET-OMat"}, "values": {"band_gap_eV": 0.27, "gap_type": "indirect", "least_direct_gap_eV": 0.32}, "ground_state": {"method": "r²SCAN+rVV10", "program": "dft", "energy_above_hull_meV_per_atom": 7, "band_gap_eV": 0.0, "magnetic_order": "antiferromagnetic", "kind_of_order_is_decided_in_this_method": false}, "notes_on_the_results": {"notes": ["The remaining notes are on the crystal's structure and ground state.", "The crystal's relaxation began in space group Cmcm with 16 atoms in the primitive cell, and ended within 0.03 Å of the higher symmetry of space group P4/mmm.", "The magnetic order is undecided, since the lowest states are too close to rank with confidence."]}, "run_times": {"this_property": ["HSE06 single point with band energies, 3 runs (16 atoms, 3×3×3 k-mesh, spin-polarised): from 68 s to 91 s (both of those: bands at 5 k-points) on 16 vCPUs (Intel Xeon), summing to 4.0 min.", "HSE06 single point with band energies (16 atoms, 3×3×3 k-mesh, bands at 7 k-points, spin-polarised): 58 s on 32 vCPUs (Intel Xeon).", "PBEsol+U single point, 6 runs (16 atoms, 4 k-points, spin-polarised): 7 to 13 s each on 4 vCPUs, summing to 51 s.", "PBEsol+U search for the lowest filling of the orbitals (16 atoms, 4 k-points, spin-polarised, light settings): 8 s on 4 vCPUs (Intel Xeon 6975P-C).", "Together these used 99 vCPU-minutes."]}}